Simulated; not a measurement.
{"formula": "YNi2Ge", "space_group": "P6_3/mmc", "property": "Bader charges", "method": {"name": "r²SCAN, with Bader's analysis of the density", "program": "our DFT code", "known_error": "In our tests on over 100 crystals, our DFT code's and VASP's mean charges of an element differed by 0.01 e in the median, and by about 0.3 e at most, in perchlorates, where our DFT code's match a calculation with all the electrons."}, "notes": ["A Bader charge is not an oxidation state: in a salt it's usually smaller, and in an alloy it also counts how the atoms share the space.", "Our own script averages the atoms' charges, and gives any maximum of the density on a bond between two like atoms of a non-metal or metalloid to those atoms.", "Electrons between the atoms, as in an electride, count as an atom's unless the density has a maximum there."], "caution": "The crystal's structure or ground state is in some doubt; see the notes after the results.", "values": {"mean_charges_e": {"Y": 1.72, "Ni": -0.65, "Ge": -0.43}, "mean_basin_volumes_Å3": {"Y": 15.1, "Ni": 15.6, "Ge": 18.5}}, "structure": {"cell": {"a": 4.057, "c": 9.089}, "sites": [["Y", "2c", "1/3", "2/3", 0.25], ["Ni", "4f", "1/3", "2/3", 0.559], ["Ge", "2a", 0, 0, 0]], "relaxed_in": "r²SCAN", "starting_structure": "a calculated one from the Alexandria database"}, "ground_state": {"method": "r²SCAN", "program": "our DFT code", "energy_above_hull_meV_per_atom": 54, "magnetic_order": "none"}, "notes_on_the_results": {"notes": ["The remaining notes are on the crystal's structure and ground state.", "Another structure of this formula, one built by analogy with a form of YPd₂Ge, in space group Pnma, lies 15 meV per atom below the crystal."]}, "run_times": {"this_property": ["Our DFT code, r²SCAN single point with Bader charges (8 atoms, 864 k-points): 44 s on 4 vCPUs (Intel Xeon)."]}}